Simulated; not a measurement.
{"film": "amorphous In–Ga–Zn oxide (In:Ga:Zn = 1:1:2)", "defect": "one added H", "method": "Plane-wave PAW DFT in VASP 6.6.1, with the potentials In_d, Ga_d_GW, Zn, O and H, at 450 eV, in a periodic amorphous cell of about 72 metal atoms, made self-consistent at the one k-point (¼, ¼, ¼). Each run begins with a rough one in PBEsol, which in a charged cell gives a BRMIX warning, as it starts from neutral atoms. Every run is a single point at a structure that r²SCAN relaxed in our DFT code, in a cell that a learned potential had quenched. A defect's structure is a minimum from a search about one site. It needn't be the lowest there, nor its charge the stable one. The cell has one defect for about 100 O, and a uniform background cancels any charge. Its O are matched to the perfect film's by the least movement, which also names any vacant site, and a distance from the defect is from the nearest of that site and its H. r²SCAN and LAK are meta-GGAs, and HSE06 is a screened hybrid. A shift is a core electron's binding energy, as XPS sees it, less its element's mean in the perfect cell. An initial-state shift has no hole, and is that of the depth of r²SCAN's 1s level, for the metals too. A shift with the hole comes from the cost in total energy of taking an electron from one atom's O 1s, In 3d, Ga 2p or Zn 2p shell and out of the cell, while the valence electrons relax, without spin, and the atoms and the other core electrons are held. That cost less the 1s level's depth is set against its mean over eight O, or two atoms of that metal, drawn at random from the perfect cell, and the difference is added to the initial-state shift. A defect's cell is aligned with the perfect one on the levels of the half of the atoms that lie furthest from the defect. The atoms described are any hydroxyl's O, the nearest metal to any H on metal and, where electrons are trapped, the nearby metal or pair of metals whose spheres gain most s electrons in r²SCAN. Beside an H, those must also match the metals that hold the electrons in our DFT code. If that leaves no O or no metal, the most changed one is added, which is that within 4 Å whose 1s level the defect moves most, up or down. In, Ga and Zn count as bonded to O within 2.65, 2.35 and 2.5 Å, and to H within 2.45, 2.2 and 2.25, and H to O within 1.3.", "film's_making": "The film is modelled by 8 cubic, periodic and stoichiometric cells of 162 atoms, with no surface and no hydrogen of their own. A learned potential cooled each from a melt, at 30 K/ps from 1,900 to 700 K, at no pressure. Most compositions were cooled more slowly, but those like this one then tend to crystallise. r²SCAN relaxed the cells to zero pressure, though a cube keeps a shear stress of about 1 GPa, and aged them: it put a vacancy (neutral, and +2) or a proton at each O, or a hydride beside each metal atom, relaxed, undid that and relaxed again, and kept any form that was over 0.04 eV lower with no O–O or metal–metal bond. A wider search can still find lower ones. A sputtered or ALD film isn't made so, and its structure may differ.", "known_errors": "An initial-state shift can have the wrong sign beside a defect: in our first 450 or so defects, r²SCAN's hole added 0.4 to 1.0 eV at a hydroxyl, and took 0.3 to 1.0 eV from a metal with trapped electrons, 0.2 ± 0.1 from a hydride's metal and 0.1 ± 0.2 from an O beside a vacancy. Beside a charged defect that was alone, with no free carriers, the shifts would be roughly 0.2 eV higher for each positive charge and lower for each negative one, which can be 100% of them, and that isn't added. The few drawn atoms leave the zero of the shifts with a hole unsure by about 0.04 eV, or 8% of a shift of 0.5 eV. In five defects' cells, a cutoff of 600 eV or four k-points moved r²SCAN's shifts by at most 0.01 eV, or 2% of their mean size. Between gases, such shifts were within about 5% of those of PySCF with all electrons, though each metal had only two or three gases. No larger cell was tried, and no second code has repeated a film.", "lab_check": "Against hydroxyls' measured O 1s shifts in eight crystalline hydroxides and oxyhydroxides, r²SCAN's were 14% (0.16 eV) off on average, mostly too small, which passes our bar of 25%. LAK's and HSE06's were 12% off. In amorphous InGaZnO₄, ZnGa₂O₄ and ZnAl₂O₄, seven separations of O 1s from a metal's line, less the same in that metal's own oxide, were 92% (0.23 eV) off in r²SCAN, which misses that bar, though the sources themselves scatter by 0.1 to 0.3 eV. The shifts of metal–metal bonds in GaSe and InSe had the right sign and were 33% too small, but are too few for a test. No shift at a vacancy or a hydride was checked.", "series": "XPS shifts: added H atoms in amorphous In–Ga–Zn oxide (In:Ga:Zn = 1:1:2)", "cell": {"name": "cell 1, site 112", "atoms_with_no_defect": "In18 Ga18 Zn36 O90", "side_Å": 12.81, "film's_density_g/cm³": 5.67}, "charge": "−1", "hydrogen_is": "H on metal", "atoms_within_4_Å_of_the_defect_or_described_below,_by_their_numbers_in_this_cell,_xyz_in_Å": "H 162: 0.00 0.00 0.00; Ga 20: 0.50 0.47 1.40; Zn 66: 0.16 0.13 -2.05; O 124: -0.94 -1.57 -1.38; Ga 24: -2.41 -0.69 -0.65; O 72: 2.02 0.47 -1.69; O 141: -0.33 2.16 1.60; Zn 47: -1.55 2.23 -0.14; O 100: -1.07 1.64 -1.91; O 161: 2.34 0.69 1.27; O 151: -2.62 0.72 0.46; O 112: 0.30 -0.78 2.71; Ga 28: 2.67 1.56 -0.31; O 136: 1.73 3.09 -0.02; O 135: -2.95 -2.14 0.39; O 154: -0.73 -3.33 1.47; O 144: 2.18 -2.56 -1.61; Ga 34: 3.11 -1.02 -1.80; In 8: -1.40 -3.59 -0.48; Zn 36: 3.41 -0.82 1.68; O 139: -0.19 -0.53 -3.87; O 126: -3.20 -0.31 -2.31", "about_this_form": ["This form came from a search for H on metal, which usually isn't the lowest at this charge: in r²SCAN a hydroxyl beside a metal–metal bond is often lower."], "atoms": [{"line": "O 1s of atom 135", "is": "the most changed O within 4 Å", "neighbours_(and_how_many_O_each_metal_has)": "Ga at 1.87 Å (4 O), In at 2.09 Å (6 O), Zn at 2.12 Å (4 O), In at 2.29 Å (6 O)", "from_the_defect_Å": 3.66, "in_the_perfect_film": "Ga at 1.82 Å (4 O), In at 2.04 Å (6 O), In at 2.15 Å (6 O)", "moved_from_there_Å": 0.38, "initial-state_shift_in_r²SCAN_eV": -0.01, "of_which_the_change_from_the_perfect_film_eV": 0.5, "shift_with_the_hole_eV": {"r²SCAN": -0.05, "LAK": -0.04, "HSE06": -0.04}}, {"line": "Ga 2p of atom 20", "is": "the nearest metal to an H on metal", "neighbours": "O at 1.82, 1.85 and 1.89 Å; H at 1.56 Å; nearest metal Ga at 2.97 Å", "from_the_defect_Å": 1.56, "in_the_perfect_film": "O at 1.82, 1.85, 1.88 and 1.91 Å; nearest metal In at 3.04 Å", "moved_from_there_Å": 0.98, "initial-state_shift_in_r²SCAN_eV": 0.01, "of_which_the_change_from_the_perfect_film_eV": -0.15, "shift_with_the_hole_eV": {"r²SCAN": -0.22, "LAK": -0.25, "HSE06": -0.24}}], "other_atoms_within_4_Å": {"columns": "the atom (and its neighbours), its distance from the defect in Å, its initial-state shift in r²SCAN, and the change in that from the perfect film, in eV", "rows": ["Zn 66 (4 O and 1 H, was 4 O) 2.06 -0.36 -0.06", "O 124 (InGaZn2) 2.29 -0.24 -0.18", "Ga 24 (4 O) 2.59 -0.15 0.19", "O 72 (Ga2Zn) 2.68 -0.01 -0.22", "O 141 (InGa2Zn) 2.70 0.49 -0.10", "Zn 47 (4 O) 2.72 -0.23 -0.11", "O 100 (InZn2) 2.73 -0.42 -0.32", "O 161 (Ga2Zn) 2.75 -0.13 -0.34", "O 151 (GaZn2) 2.76 -0.25 0.04", "O 112 (In2Ga) 2.83 -0.06 0.29", "Ga 28 (4 O) 3.11 -0.20 -0.20", "O 136 (Ga2Zn) 3.54 -0.12 -0.25", "O 154 (In2Zn) 3.71 -0.58 -0.09", "O 144 (Ga2Zn) 3.73 -0.07 -0.01", "Ga 34 (4 O) 3.74 -0.10 -0.04", "In 8 (6 O) 3.88 -0.56 -0.19", "Zn 36 (4 O) 3.89 -0.12 -0.03", "O 139 (InZn3) 3.91 -0.28 -0.10", "O 126 (InGaZn2, was InGaZn) 3.96 0.02 -0.11"]}, "initial-state_shifts_in_r²SCAN_of_the_cell's_90_O": {"mean_change_from_the_perfect_film_of_the_13_within_4_Å_eV": -0.07, "greatest_eV": {"here": 0.71, "at_the_same_sites_in_the_perfect_film": 0.79}, "number_over_+0.8_eV": {"here": 0, "at_the_same_sites_in_the_perfect_film": 0}}, "rough_addition_to_the_shifts_beside_the_defect_if_it_were_alone,_with_no_background_or_free_carriers,_as_a_point_charge_in_the_film's_calculated_static_permittivity_eV": -0.23, "mean_seconds_for_one_hole_on_16_vCPUs,_with_the_last_two_starting_from_r²SCAN's_orbitals": {"the start in PBEsol": 312, "r²SCAN": 502, "LAK": 523, "HSE06": 2948}, "run_times": ["r²SCAN ground state, with core levels and field gradients, in VASP, 2 runs (162 to 163 atoms): 581 to 902 s each on 16 vCPUs (AMD EPYC).", "single points with a core hole in r²SCAN, then LAK, then HSE06, in VASP, 2 runs (163 atoms): 3,718 to 4,855 s each on 16 vCPUs (AMD EPYC, Intel Xeon).", "LAK ground state, with core levels and field gradients, in VASP (163 atoms): 843 s on 16 vCPUs (AMD EPYC).", "HSE06 ground state, with core levels and field gradients, in VASP (163 atoms): 3,227 s on 16 vCPUs (AMD EPYC)."]}